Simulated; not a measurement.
{"material": "amorphous Be₀.₇Nb₀.₃O₁.₄₅ on Si", "family": "amorphous insulators on silicon, germanium and other cubic channels", "design": {"channel": "Si", "host": "Be", "guest": "Nb", "share": 0.3, "nitrogen": 0}, "what": "one cell of amorphous Be₀.₇Nb₀.₃O₁.₄₅", "formula": "Be37Nb16O77", "method": "Quenched from the melt with the learned potential PET-MAD, which also gave the vibrations, and relaxed with its cell in r²SCAN (our DFT code). The gap with vibrations is from one snapshot, so its difference from the gap at rest is noisy. A gap is at Γ. It passes over one filled level for every 20 anions, and up to as many empty ones that are spread over fewer than ten atoms. The optical permittivity is from r²SCAN in VASP.", "check_against_measurements": {"summary": "This method failed its check, against internal photoemission from one group on 12 channels and photoemission from seven groups on silicon. Between channels, a change in the insulator's conduction edge over the channel's valence edge was 0.68 eV off (root mean square), where 0.5 was allowed and predicting no change gives 0.70. A change of insulator was 0.69 eV off for electrons, against 0.64, and 0.87 for holes, against 0.92. Without silica, both were about twice as far off as predicting no change. Against internal photoemission, the conduction edges of insulators other than silica lay 0.5 eV too low on silicon, on average, and 0.5 eV too high on germanium. Barriers for holes were 0.7 eV too high on average, and Al₂O₃'s and HfO₂'s on silicon 0.9 to 2.3 eV too high. Nine of the alloy channels weren't compared, SiGe among them. The channel's gap, which the barrier for electrons subtracts, is unchecked, as are the density, the permittivity and the bonds.", "properties": {}}, "caveats": ["By our own rule, a cell is partly crystallised if its cations' strongest Bragg peak is over half a perfect crystal's. Glassy ones have 0.15 to 0.4 of it, and some lie between.", "The hybrid's gaps of these glasses can miss those of real films by about 2 eV either way. Silica's is 9.9 eV against a measured 8.9 (Afanas'ev and Stesmans, 2000)."], "quench_ps": 15.0, "partly_crystallised": false, "density_g_cm3": 3.244, "optical_permittivity_zz": 3.16, "gap_ev": {"r2scan": 3.805, "hse06": 4.938, "dielectric_dependent_pbe0": 6.358, "dielectric_dependent_pbe0_with_vibrations": 6.203}, "cations": {"Be": {"anions_around": 3.676, "median_bond_angstrom": 1.618}, "Nb": {"anions_around": 5.25, "median_bond_angstrom": 1.935}}, "largest_force_left_ev_angstrom": 0.067, "structure_from_learned_potential": {"lattice_angstrom": [[11.609, 0.0, 0.0], [0.0, 11.609, 0.0], [0.0, 0.0, 11.609]], "sites_fractional": [["O", 0.0412, 0.2886, 0.7906], ["O", 0.2151, 0.9396, 0.7915], ["O", 0.0854, 0.7444, 0.7507], ["O", 0.9067, 0.6397, 0.6225], ["Be", 0.8475, 0.2872, 0.9556], ["O", 0.624, 0.1735, 0.3179], ["O", 0.4346, 0.2349, 0.5617], ["O", 0.1323, 0.6199, 0.2539], ["O", 0.6771, 0.1232, 0.888], ["Be", 0.8886, 0.7719, 0.551], ["Nb", 0.051, 0.686, 0.1421], ["Nb", 0.0299, 0.526, 0.4965], ["Nb", 0.9475, 0.6205, 0.7728], ["Be", 0.5353, 0.3191, 0.5901], ["Be", 0.7596, 0.8848, 0.4768], ["Be", 0.1265, 0.9502, 0.2537], ["O", 0.1431, 0.3853, 0.9805], ["O", 0.1984, 0.9351, 0.0089], ["Be", 0.344, 0.8132, 0.5536], ["Be", 0.1719, 0.3361, 0.323], ["O", 0.8669, 0.1379, 0.687], ["O", 0.6947, 0.397, 0.2593], ["O", 0.4561, 0.4123, 0.0661], ["O", 0.0969, 0.6566, 0.9827], ["Be", 0.7656, 0.3212, 0.1751], ["Nb", 0.5371, 0.0874, 0.9596], ["O", 0.517, 0.7496, 0.3363], ["Nb", 0.7621, 0.4235, 0.4943], ["O", 0.1851, 0.1733, 0.9175], ["O", 0.3836, 0.035, 0.4019], ["O", 0.1305, 0.4522, 0.3971], ["Be", 0.5661, 0.6764, 0.8573], ["O", 0.5377, 0.9725, 0.2263], ["O", 0.8032, 0.7919, 0.0528], ["Nb", 0.3177, 0.1551, 0.4971], ["Be", 0.5147, 0.8694, 0.1104], ["O", 0.3425, 0.5855, 0.3325], ["Be", 0.5781, 0.6314, 0.0711], ["O", 0.5796, 0.66, 0.7256], ["O", 0.8434, 0.2809, 0.4546], ["Be", 0.1087, 0.7577, 0.6096], ["Be", 0.4983, 0.2921, 0.0404], ["O", 0.0133, 0.4194, 0.6103], ["O", 0.8155, 0.0086, 0.4179], ["O", 0.605, 0.2716, 0.7116], ["O", 0.8366, 0.2101, 0.2164], ["Be", 0.7118, 0.4562, 0.9874], ["O", 0.4307, 0.0457, 0.8242], ["Nb", 0.2054, 0.5174, 0.9311], ["O", 0.2113, 0.8458, 0.5822], ["O", 0.0096, 0.8669, 0.9652], ["O", 0.3754, 0.0509, 0.0342], ["Be", 0.4831, 0.9728, 0.7173], ["O", 0.4018, 0.9093, 0.6391], ["Be", 0.7673, 0.4153, 0.7892], ["O", 0.0747, 0.2787, 0.2421], ["O", 0.2509, 0.4152, 0.2357], ["Be", 0.06, 0.4033, 0.7336], ["O", 0.6213, 0.9813, 0.7288], ["O", 0.1421, 0.9581, 0.3881], ["Be", 0.791, 0.6715, 0.1258], ["Be", 0.5744, 0.3304, 0.8327], ["O", 0.6231, 0.337, 0.4715], ["O", 0.0649, 0.842, 0.182], ["O", 0.8644, 0.7408, 0.8377], ["O", 0.3419, 0.4761, 0.8661], ["O", 0.7938, 0.8551, 0.6226], ["Be", 0.3085, 0.9268, 0.1045], ["Be", 0.2737, 0.9407, 0.3546], ["O", 0.8117, 0.7661, 0.4383], ["O", 0.3451, 0.8315, 0.4102], ["Be", 0.5665, 0.1077, 0.2164], ["Nb", 0.7131, 0.1452, 0.7265], ["O", 0.4132, 0.6846, 0.5357], ["O", 0.8735, 0.5348, 0.4211], ["O", 0.773, 0.3491, 0.0449], ["Nb", 0.151, 0.8086, 0.8813], ["Nb", 0.7493, 0.1475, 0.4268], ["O", 0.6215, 0.9152, 0.4675], ["Be", 0.1076, 0.8938, 0.4942], ["Be", 0.3695, 0.7071, 0.0108], ["Be", 0.9257, 0.2354, 0.7574], ["O", 0.0459, 0.0419, 0.1563], ["O", 0.9688, 0.2367, 0.999], ["O", 0.5983, 0.7616, 0.1199], ["O", 0.228, 0.2463, 0.4077], ["Nb", 0.5382, 0.5944, 0.5876], ["O", 0.7009, 0.5638, 0.0668], ["O", 0.6734, 0.1249, 0.5639], ["O", 0.6532, 0.4318, 0.8681], ["Be", 0.6744, 0.5244, 0.2077], ["Be", 0.3935, 0.6979, 0.3897], ["O", 0.3121, 0.5797, 0.0581], ["Be", 0.0873, 0.273, 0.9183], ["Be", 0.0648, 0.9298, 0.0725], ["O", 0.5938, 0.9485, 0.0181], ["O", 0.864, 0.502, 0.8338], ["O", 0.4728, 0.3544, 0.2998], ["Nb", 0.9844, 0.1904, 0.1571], ["O", 0.01, 0.8253, 0.5444], ["Nb", 0.7333, 0.8603, 0.7722], ["O", 0.3923, 0.824, 0.0792], ["O", 0.6639, 0.5752, 0.4807], ["O", 0.2596, 0.9513, 0.2226], ["O", 0.0961, 0.5199, 0.7944], ["O", 0.4948, 0.628, 0.9614], ["O", 0.913, 0.619, 0.1504], ["O", 0.8188, 0.9451, 0.8661], ["O", 0.5463, 0.1798, 0.1054], ["Be", 0.2655, 0.9496, 0.6564], ["Be", 0.7772, 0.6507, 0.3885], ["Be", 0.5978, 0.6957, 0.2438], ["O", 0.2875, 0.7307, 0.8983], ["Be", 0.4169, 0.5122, 0.9762], ["O", 0.4984, 0.2568, 0.9143], ["O", 0.7253, 0.6442, 0.2625], ["O", 0.493, 0.4502, 0.6165], ["O", 0.2411, 0.078, 0.6127], ["O", 0.764, 0.4271, 0.6471], ["O", 0.1267, 0.6346, 0.5487], ["O", 0.8173, 0.2847, 0.8234], ["O", 0.5375, 0.575, 0.1979], ["Be", 0.214, 0.5318, 0.3136], ["Be", 0.5987, 0.3203, 0.3327], ["O", 0.6414, 0.7803, 0.889], ["Nb", 0.2752, 0.0505, 0.9058], ["Be", 0.6763, 0.8231, 0.0222], ["Nb", 0.5007, 0.9097, 0.3731], ["Be", 0.8787, 0.8334, 0.9487], ["Nb", 0.4029, 0.467, 0.2206]]}, "structure_after_r2scan": {"lattice_angstrom": [[11.788, -0.026, -0.072], [-0.026, 11.501, 0.13], [-0.072, 0.13, 11.526]], "sites_fractional": [["O", 0.0395, 0.29, 0.7949], ["O", 0.2183, 0.9367, 0.7913], ["O", 0.0834, 0.7481, 0.7506], ["O", 0.9091, 0.6442, 0.6214], ["Be", 0.8481, 0.2892, 0.9597], ["O", 0.6204, 0.1726, 0.317], ["O", 0.4397, 0.2271, 0.5609], ["O", 0.1339, 0.6178, 0.2414], ["O", 0.6762, 0.1216, 0.8891], ["Be", 0.8933, 0.779, 0.5485], ["Nb", 0.0457, 0.6912, 0.1385], ["Nb", 0.0283, 0.5295, 0.4948], ["Nb", 0.9491, 0.6207, 0.7731], ["Be", 0.5375, 0.3137, 0.5905], ["Be", 0.762, 0.8882, 0.4715], ["Be", 0.1308, 0.9539, 0.2537], ["O", 0.1433, 0.3824, 0.9851], ["O", 0.1972, 0.9342, 0.0073], ["Be", 0.3437, 0.8103, 0.5528], ["Be", 0.1691, 0.3378, 0.3261], ["O", 0.8705, 0.1386, 0.6918], ["O", 0.6928, 0.3951, 0.2613], ["O", 0.4564, 0.4101, 0.0662], ["O", 0.0962, 0.655, 0.9824], ["Be", 0.7634, 0.3187, 0.1794], ["Nb", 0.5367, 0.0877, 0.9541], ["O", 0.5158, 0.7481, 0.3378], ["Nb", 0.7572, 0.4275, 0.4935], ["O", 0.1819, 0.1705, 0.9179], ["O", 0.3857, 0.0365, 0.3998], ["O", 0.127, 0.4564, 0.3952], ["Be", 0.5658, 0.6751, 0.8575], ["O", 0.5341, 0.9709, 0.2242], ["O", 0.7995, 0.7932, 0.0527], ["Nb", 0.3197, 0.1538, 0.4973], ["Be", 0.5126, 0.8676, 0.1091], ["O", 0.3403, 0.5867, 0.3292], ["Be", 0.5757, 0.6297, 0.0721], ["O", 0.5781, 0.6571, 0.7263], ["O", 0.8408, 0.2872, 0.4529], ["Be", 0.1085, 0.7609, 0.6095], ["Be", 0.4973, 0.2909, 0.0371], ["O", 0.0139, 0.4221, 0.6112], ["O", 0.8189, 0.0129, 0.414], ["O", 0.6098, 0.2687, 0.711], ["O", 0.834, 0.2072, 0.2254], ["Be", 0.7107, 0.4556, 0.9881], ["O", 0.4315, 0.0454, 0.8201], ["Nb", 0.2051, 0.5157, 0.9338], ["O", 0.2137, 0.8454, 0.5825], ["O", 0.0084, 0.8609, 0.9718], ["O", 0.3732, 0.051, 0.0304], ["Be", 0.4851, 0.9714, 0.7157], ["O", 0.4038, 0.9059, 0.6383], ["Be", 0.7697, 0.4149, 0.7897], ["O", 0.0708, 0.2795, 0.2472], ["O", 0.2498, 0.4138, 0.2375], ["Be", 0.061, 0.4048, 0.7352], ["O", 0.6212, 0.9777, 0.7277], ["O", 0.1492, 0.9665, 0.3882], ["Be", 0.7886, 0.6714, 0.1259], ["Be", 0.5775, 0.3314, 0.8282], ["O", 0.6225, 0.334, 0.4731], ["O", 0.0668, 0.8446, 0.1878], ["O", 0.8668, 0.7404, 0.8384], ["O", 0.3376, 0.475, 0.8679], ["O", 0.7951, 0.8563, 0.6186], ["Be", 0.3085, 0.9263, 0.103], ["Be", 0.2774, 0.9441, 0.3526], ["O", 0.8193, 0.772, 0.4316], ["O", 0.3459, 0.8315, 0.4085], ["Be", 0.5635, 0.1067, 0.2155], ["Nb", 0.7183, 0.1434, 0.7265], ["O", 0.4079, 0.68, 0.5361], ["O", 0.871, 0.5409, 0.4198], ["O", 0.773, 0.3484, 0.0483], ["Nb", 0.1496, 0.808, 0.8835], ["Nb", 0.7516, 0.1515, 0.4216], ["O", 0.6257, 0.9166, 0.4622], ["Be", 0.1125, 0.9002, 0.4945], ["Be", 0.3687, 0.7059, 0.0113], ["Be", 0.9254, 0.2364, 0.7626], ["O", 0.0486, 0.0447, 0.1556], ["O", 0.9674, 0.2391, 0.0048], ["O", 0.596, 0.7603, 0.1198], ["O", 0.2285, 0.251, 0.4133], ["Nb", 0.5313, 0.5886, 0.5911], ["O", 0.6977, 0.5631, 0.0669], ["O", 0.6834, 0.124, 0.5636], ["O", 0.6563, 0.4317, 0.8663], ["Be", 0.6717, 0.5229, 0.2088], ["Be", 0.3926, 0.6971, 0.3889], ["O", 0.3153, 0.5762, 0.0608], ["Be", 0.0862, 0.2713, 0.9229], ["Be", 0.0671, 0.9314, 0.0739], ["O", 0.5902, 0.9461, 0.0158], ["O", 0.8666, 0.5008, 0.8352], ["O", 0.4707, 0.3547, 0.3018], ["Nb", 0.9806, 0.1903, 0.164], ["O", 0.013, 0.8336, 0.543], ["Nb", 0.7342, 0.8574, 0.769], ["O", 0.3908, 0.8227, 0.0787], ["O", 0.6511, 0.569, 0.4856], ["O", 0.2612, 0.9535, 0.22], ["O", 0.097, 0.5213, 0.7955], ["O", 0.4925, 0.628, 0.9611], ["O", 0.9104, 0.6207, 0.1532], ["O", 0.8177, 0.9455, 0.8618], ["O", 0.5442, 0.1775, 0.1022], ["Be", 0.2703, 0.9471, 0.6573], ["Be", 0.7958, 0.6581, 0.3755], ["Be", 0.5961, 0.694, 0.2468], ["O", 0.2831, 0.7282, 0.9005], ["Be", 0.4151, 0.5113, 0.9764], ["O", 0.4984, 0.2591, 0.9094], ["O", 0.7246, 0.6451, 0.2618], ["O", 0.4899, 0.4417, 0.6233], ["O", 0.2462, 0.0778, 0.6167], ["O", 0.767, 0.4259, 0.6471], ["O", 0.1238, 0.6378, 0.548], ["O", 0.8183, 0.2838, 0.8273], ["O", 0.5382, 0.5723, 0.201], ["Be", 0.2141, 0.5324, 0.3102], ["Be", 0.5946, 0.3184, 0.3342], ["O", 0.6435, 0.7775, 0.8885], ["Nb", 0.2761, 0.0525, 0.901], ["Be", 0.6736, 0.8228, 0.0213], ["Nb", 0.5005, 0.9096, 0.3738], ["Be", 0.8776, 0.832, 0.9494], ["Nb", 0.3991, 0.467, 0.2188]]}, "run_times": ["r²SCAN and HSE06 on the channel's crystal in our DFT code (8 atoms): 26 s on 16 vCPUs (Intel Xeon).", "melt, quench and vibrations of the glass with PET-MAD, 6 runs (130 atoms): 1,190 to 4,133 s each on 4 vCPUs (AMD EPYC, Intel Xeon).", "r²SCAN relaxation of the glass in our DFT code, 6 runs (130 atoms): 104 to 1,177 s each on 16 vCPUs (AMD EPYC, Intel Xeon).", "levels of the glass in our DFT code, once with HSE06 and twice with dielectric-dependent PBE0, 6 runs (130 atoms): 264 to 456 s each on 16 vCPUs (AMD EPYC, Intel Xeon).", "melt and quench of the insulator on the channel with PET-MAD, 10 runs (234 atoms): 614 to 2,981 s each on 16 vCPUs (AMD EPYC, Intel Xeon).", "r²SCAN relaxation of the stack in our DFT code, 10 runs (234 atoms): 98 to 318 s each on 16 vCPUs (AMD EPYC, Intel Xeon)."]}